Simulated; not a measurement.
{"formula": "Ca3Ag4In", "space_group": "P4/mmm", "property": "relaxed structure and formation energy", "method": {"name": "r²SCAN", "program": "dft", "known_error": "On alloys and other crystals with few anions or none in our tests, it missed measured formation enthalpies by 0.05 eV per atom and volumes by 1.5% on average. Its competing phases and elements may have used any of our builds. Put on one zero, their energies agreed within 0.13 meV per atom in nine of ten, but about one magnetic run in fifty ended in another state."}, "notes": ["A learned potential took the relaxation's first steps, and DFT finished it. No distortion of lower symmetry was looked for, except any that an order of spins or orbitals brings, so the crystal may be unstable against one.", "The hull is built from a list of measured and predicted phases of these elements, in the same method. Most of those were relaxed by a learned potential and then loosely by DFT, which in a few left the potential's cell as it was.", "In our tests the cohesive energies of 22 transition metals missed by 0.4 eV per atom on average, and a compound carries its elements' errors in proportion.", "The states at the Fermi level are averaged over about 0.1 eV.", "A label such as Ca1 counts that element's sites, in the structure's order.", "The formation energy is relative to fcc Ca, fcc Ag and tetragonal In.", "Our list of phases has no other structure of this formula, so none was compared."], "structure": {"cell": {"a": 5.052, "c": 7.324}, "sites": [["Ca", "1a", 0, 0, 0], ["Ca", "1b", 0, 0, 0.5], ["Ca", "1c", 0.5, 0.5, 0], ["Ag", "4i", 0, 0.5, 0.264], ["In", "1d", 0.5, 0.5, 0.5]], "relaxed_in": "r²SCAN", "before_relaxation": {"source": "a calculated one from the Alexandria database", "space_group": "P4/mmm", "cell": {"a": 5.09, "c": 7.392}, "sites": [["Ca", "1a", 0, 0, 0], ["Ca", "1b", 0, 0, 0.5], ["Ca", "1c", 0.5, 0.5, 0], ["Ag", "4i", 0, 0.5, 0.2614], ["In", "1d", 0.5, 0.5, 0.5]]}}, "values": {"formation_energy_eV_per_atom": -0.266, "energy_above_hull_meV_per_atom": 99, "cohesive_energy_eV_per_atom": 2.78, "band_gap_eV": 0.0, "states_at_fermi_level_per_eV_per_atom": 0.5, "unenhanced_sommerfeld_coefficient_mJ_per_K2_per_mol_of_atoms": 1.17, "density_g_per_cm3": 5.92, "volume_Å3_per_atom": 23.37, "magnetic_order": "none", "dimensions_of_bonding": 3, "is_polar": false, "nearest_neighbours_Å": {"Ag–In": 3.06, "Ca–Ag": 3.06}, "neighbours": {"Ca1": "8 Ag at 3.18 Å and 6 Ca (4 at 3.57 and 2 at 3.66 Å)", "Ca2": "8 Ag at 3.06 Å, 4 In at 3.57 Å and 2 Ca at 3.66 Å", "Ca3": "8 Ag at 3.18 Å, 4 Ca at 3.57 Å and 2 In at 3.66 Å", "Ag": "6 Ca (2 at 3.06 and 4 at 3.18 Å), 2 In at 3.06 Å and 5 Ag (1 at 3.46 and 4 at 3.57 Å)", "In": "8 Ag at 3.06 Å and 6 Ca (4 at 3.57 and 2 at 3.66 Å)"}, "lowest_mixture_of_other_formulas": [{"formula": "Ca2Ag2In", "space_group": "C2/c", "share_of_atoms": 0.625, "formation_energy_eV_per_atom": -0.416, "structure_is_by_analogy": true}, {"formula": "CaAg2", "space_group": "Imma", "share_of_atoms": 0.375, "formation_energy_eV_per_atom": -0.28, "structure_is_from": "the Materials Project"}], "energy_above_that_mixture_meV_per_atom": 99}, "notes_on_the_results": {"notes": ["No lower state came from starting with parallel or opposed spins."]}, "run_times": {"relaxation_and_ground_state": ["The learned potential PET-MAD, first guess at the structure, which DFT may not use (8 atoms): 12 s on 4 vCPUs (AMD EPYC).", "r²SCAN single point, 10 runs (8 atoms): from 10 s (245 k-points, light settings) to 26 s (245 k-points, spin-polarised, light settings) on 4 vCPUs (Intel Xeon), summing to 3.1 min.", "r²SCAN single point, 2 runs (16 atoms, 96 k-points, spin-polarised, light settings): 19 to 23 s each on 16 vCPUs (Intel Xeon).", "r²SCAN relaxation (8 atoms, 192 k-points, 5 steps): 40 s on 4 vCPUs (Intel Xeon).", "r²SCAN single point with band energies (8 atoms, 256 k-points, bands at 138 k-points): 19 s on 16 vCPUs (Intel Xeon).", "Together these used 32 vCPU-minutes."]}}